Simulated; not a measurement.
{"formula": "ScSbSe3", "space_group": "P2_1/m", "property": "point defect", "of": {"defect": "Sb on Sc's site"}, "method": {"name": "HSE06 supercell at one k-point, with the atoms held where r²SCAN+rVV10 left them after a search in PBEsol, and corrected for its size", "program": "VASP 6.6.1, with our DFT code for the band gap and the permittivities, and pydefect 0.10.1 for the correction", "known_error": "This sort of defect wasn't checked systematically, but donors' levels deeper than 0.1 eV were 0.3 eV from measured ones on average, and anion vacancies' 0.5 eV."}, "notes": ["Charges from +2 to 0 were calculated, in a supercell of 50 atoms whose images lie 10.5 Å apart. There, at one mean-value k-point, away from Γ, VASP relaxed ten defect structures with PBEsol, and then, with r²SCAN+rVV10, the best at each charge that the defect held. A relaxation stops, often at its first step in the second functional, once it is predicted to gain under 4 meV more in the first or 8 meV in the second, and that gain is counted. One that runs out of steps may have up to 50 meV left. The size correction (after Kumagai and Oba) uses a static permittivity of 8 to 26 by axis.", "Only the nearest neighbours are listed, so longer bonds may be left out.", "The remaining notes are on the crystal's structure and ground state.", "Without spin–orbit coupling, a narrow gap in r²SCAN+rVV10 of a compound of Sb, Te, Hg or Tl can be too wide as well as too narrow."], "caution": "Some of these results are doubtful; see the notes after them.", "values": {"host_band_gap_eV": 1.13, "stable_charges": [0], "further_charges_may_be_stable": true, "transition_levels": []}, "structure": {"cell": {"a": 7.007, "b": 3.888, "c": 9.657, "beta": 89.94}, "sites": [["Sc", "2e", 0.0688, 0.25, 0.326], ["Sb", "2e", 0.4195, 0.25, 0.7017], ["Se", "2e", 0.0876, 0.25, 0.8323], ["Se", "2e", 0.397, 0.25, 0.1587], ["Se", "2e", 0.7772, 0.25, 0.5095]], "relaxed_in": "r²SCAN+rVV10", "starting_structure": "a calculated one from the Alexandria database"}, "ground_state": {"method": "r²SCAN+rVV10", "program": "our DFT code", "energy_above_hull_meV_per_atom": 27, "magnetic_order": "none"}, "notes_on_the_results": {"notes": ["VASP then ran HSE06 on one of the defect's structures and on the perfect cell, with the atoms held. Those are the states that were stable in r²SCAN or might become so, and the hybrid hasn't tested any other charge. The valence-band top is the perfect cell's highest level, moved by r²SCAN's step from its k-point to the true top, and the gap of 1.1 eV is HSE06's by our DFT code. These values leave out spin–orbit coupling, which narrows the ground state's gap by 0.04 eV.", "The defect is neutral at every Fermi level, with no level found in the gap. No positive state was found to be stable in the gap. No negative state was found to be stable in the gap.", "Counting from the valence-band top, the study from r²SCAN+rVV10's energies, in the same gap, has no level in the gap.", "At a charge of 0, it has 6 Se at 2.74 to 2.94 Å, where Sc had 6 Se at 2.70 to 2.81 Å.", "No run was made at a negative charge, since the search stops where PBEsol shows no level of the defect's own for more electrons, so such a state isn't ruled out."]}, "run_times": {"this_property": ["Our DFT code, r²SCAN single point, 2 runs (10 atoms): 7 s (36 k-points) and 13 s (144 k-points) on 4 vCPUs (AMD EPYC).", "Our DFT code, r²SCAN single point with band energies (10 atoms, 96 k-points, bands at 139 k-points): 12 s on 16 vCPUs (AMD EPYC).", "Our DFT code, r²SCAN single point with band energies, 2 runs (10 atoms): 13 s (72 k-points, bands at 4 k-points) and 18 s (96 k-points, bands at 40 k-points) on 4 vCPUs (AMD EPYC).", "Our DFT code, HSE06 single point with band energies (10 atoms, 72 k-points, bands at 2 k-points): 2.9 min on 16 vCPUs (AMD EPYC).", "Our DFT code, r²SCAN DFPT Γ-point phonons, permittivity and Born charges with their ground state (10 atoms, 96 k-points, further k-points of its own for the field's response): 82 s on 16 vCPUs (AMD EPYC).", "pydefect, finite-size charge corrections, 5 runs: 2 to 3 s each on 4 vCPUs, summing to 12 s.", "Its runs, timed or not, include those on the perfect crystal, and the semilocal search for the defect's structures."]}}